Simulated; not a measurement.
{"formula": "CdTlSb", "space_group": "Pnma", "property": "surface energy and work function", "of": {"face": "(1 0 1)", "termination": "2 Tl, with Sb at 0.18 Å beneath it as cut"}, "method": {"name": "r²SCAN+rVV10 on a slab", "program": "dft", "known_error": "In our r²SCAN tests, work functions were 0.2 eV too low on average and up to 0.7 (37 faces of 16 crystals), and five elements' mean surface energies within 21% of measurement; compounds' are untested."}, "notes": ["The surface stress is rough: in our test on one face of a metal, it went from 0.8 to 1.9 N/m with the mesh and the thickness.", "The cut breaks 10.3 Tl–Sb (3.38 to 3.63 Å), 6.9 Tl–Tl (3.79 Å), 3.4 Cd–Sb (2.88 Å) and 3.4 Cd–Tl (3.67 Å) bonds per nm², for the two new faces together.", "The slab is bare and stoichiometric. A learned potential (PET-OMat) chose its cut and starting positions, from which r²SCAN+rVV10 relaxed it. A reconstruction may have been missed, and no other thickness was tried.", "The values leave out spin–orbit coupling."], "caution": "Some of these results are doubtful; see the notes after them.", "structure": {"cell": {"a": 8.481, "b": 4.897, "c": 8.288}, "sites": [["Cd", "4c", 0.157, 0.25, 0.0884], ["Tl", "4c", 0.0051, 0.25, 0.6743], ["Sb", "4c", 0.3022, 0.25, 0.4027]], "relaxed_in": "r²SCAN+rVV10", "starting_structure": "a measured one from the Crystallography Open Database", "slab": {"atoms": 24, "thickness_A": 11.9, "surface_cell": {"a": 4.9, "b": 11.86, "gamma": 90.0}}}, "values": {"surface_energy_J_per_m2": 0.48, "work_function_eV": null, "tensile_surface_stress_averaged_over_directions_N_per_m": 0.4, "outer_atoms_move_out_from_slab_middle_A": {"Tl": {"least": -0.11, "greatest": 0.22}}}, "ground_state": {"method": "r²SCAN+rVV10", "program": "dft", "energy_above_hull_meV_per_atom": 0, "magnetic_order": "none"}, "notes_on_the_results": {"notes": ["The crystal has next to no gap, but the slab has one of 0.21 eV, and its Fermi level is taken at the middle of that. So its levels are unreliable, and aren't given as values.", "The remaining notes are on the crystal's structure and ground state.", "The ground state's bands, in r²SCAN+rVV10, touch or overlap only slightly, and that functional can close a real gap."]}, "run_times": {"this_property": ["The learned potential PET-OMat, first guess at the structure, which DFT may not use (12 atoms): 9 s on 4 vCPUs (AMD EPYC).", "The learned potential PET-OMat, screening and relaxations of candidate slabs, 3 runs (at most 128 atoms): from 52 s (1 face) to 4.9 min (15 faces) on 16 vCPUs (Intel Xeon), summing to 6.7 min.", "r²SCAN+rVV10 relaxation in a fixed cell, 4 runs (24 atoms, cell with vacuum): from 26 s (40 k-points, 5 steps) to 2.6 min (40 k-points, 8 steps) on 16 vCPUs, summing to 6.9 min.", "r²SCAN+rVV10 single point, 7 runs: from 25 s (12 atoms, 672 k-points) to 1.9 min (24 atoms, 84 k-points, cell with vacuum) on 16 vCPUs (Intel Xeon), summing to 7.9 min.", "r²SCAN+rVV10 single point with band energies, 3 runs (24 atoms, cell with vacuum): from 88 s (60 k-points, bands at 18 k-points) to 2.0 min (84 k-points, bands at 22 k-points) on 16 vCPUs (Intel Xeon), summing to 5.3 min.", "Together these used 7.1 vCPU-hours.", "These runs were for 4 cuts of its faces together."]}}